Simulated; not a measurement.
{"formula": "Hg2CdS3", "space_group": "Cmc2_1", "property": "infrared spectrum", "method": {"name": "r²SCAN+rVV10, from the harmonic vibrations at Γ and the Born charges, with the response to a field in r²SCAN", "program": "dft", "known_error": "In our tests of r²SCAN on 200 measured infrared and Raman lines of 41 crystals, half of the frequencies were within 1.6% and nine in ten within 7%, soft ones worst, but no intensity was compared with a measurement."}, "notes": ["By symmetry, the optical modes are 8A2, seen in Raman spectra alone; and 9A1 + 7B1 + 9B2, seen in both Raman and infrared spectra.", "Only a few kinds of bond are examined in naming a mode's motion, so it may also stretch others.", "The lines are at their harmonic, transverse frequencies. Stability away from Γ wasn't calculated. Intensities are areas, averaged over directions and for a mole of the formula as it's written. A relative one has the largest as 100, and is null where symmetry forbids the line. Brackets give the direction of the field that is absorbed. Only the main shares of the kinetic energy are given.", "The values leave out spin–orbit coupling."], "caution": "Some of these results are doubtful; see the notes after them.", "values": {"infrared_active_lines": 25, "strongest_line_cm-1": 189, "its_intensity_km_per_mol": 701, "total_intensity_km_per_mol": 2123, "highest_polar_longitudinal_frequency_cm-1": 296, "lines": [{"frequency_cm-1": 22, "symmetry": "A1 (∥ c)", "relative_intensity": 0, "raman_active": true, "kinetic_energy": "Hg 86%"}, {"frequency_cm-1": 23, "symmetry": "A2", "relative_intensity": null, "raman_active": true, "kinetic_energy": "Hg 85%"}, {"frequency_cm-1": 31, "symmetry": "B1 (∥ a)", "relative_intensity": 0, "raman_active": true, "kinetic_energy": "Hg 95%"}, {"frequency_cm-1": 32, "symmetry": "A2", "relative_intensity": null, "raman_active": true, "kinetic_energy": "Hg 95%"}, {"frequency_cm-1": 39, "symmetry": "A1 (∥ c)", "relative_intensity": 0, "raman_active": true, "kinetic_energy": "Hg 70%, Cd 23%"}, {"frequency_cm-1": 40, "symmetry": "B2 (∥ b)", "relative_intensity": 0, "raman_active": true, "kinetic_energy": "Hg 79%"}, {"frequency_cm-1": 41, "symmetry": "B1 (∥ a)", "relative_intensity": 0, "raman_active": true, "kinetic_energy": "Hg 68%, Cd 26%"}, {"frequency_cm-1": 45, "symmetry": "A2", "relative_intensity": null, "raman_active": true, "kinetic_energy": "Hg 57%, Cd 34%"}, {"frequency_cm-1": 48, "symmetry": "B2 (∥ b)", "relative_intensity": 0, "raman_active": true, "kinetic_energy": "Hg 49%, Cd 42%"}, {"frequency_cm-1": 51, "symmetry": "A1 (∥ c)", "relative_intensity": 1, "raman_active": true, "kinetic_energy": "Cd 68%, Hg 21%"}, {"frequency_cm-1": 97, "symmetry": "B2 (∥ b)", "relative_intensity": 0, "raman_active": true, "kinetic_energy": "Hg 68%, Cd 28%"}, {"frequency_cm-1": 101, "symmetry": "B1 (∥ a)", "relative_intensity": 1, "raman_active": true, "kinetic_energy": "Hg 58%, Cd 38%"}, {"frequency_cm-1": 102, "symmetry": "A2", "relative_intensity": null, "raman_active": true, "kinetic_energy": "Hg 51%, Cd 45%"}, {"frequency_cm-1": 106, "symmetry": "A1 (∥ c)", "relative_intensity": 0, "raman_active": true, "kinetic_energy": "Cd 54%, Hg 41%"}, {"frequency_cm-1": 115, "symmetry": "B2 (∥ b)", "relative_intensity": 0, "raman_active": true, "kinetic_energy": "Cd 70%, Hg 25%"}, {"frequency_cm-1": 189, "symmetry": "A1 (∥ c)", "relative_intensity": 100, "raman_active": true, "kinetic_energy": "S 83%", "motion": "stretches Hg–S"}, {"frequency_cm-1": 197, "symmetry": "B2 (∥ b)", "relative_intensity": 94, "raman_active": true, "kinetic_energy": "S 82%", "motion": "stretches Hg–S"}, {"frequency_cm-1": 199, "symmetry": "B1 (∥ a)", "relative_intensity": 95, "raman_active": true, "kinetic_energy": "S 82%", "motion": "stretches Hg–S"}, {"frequency_cm-1": 224, "symmetry": "A2", "relative_intensity": null, "raman_active": true, "kinetic_energy": "S 90%", "motion": "stretches Hg–S"}, {"frequency_cm-1": 226, "symmetry": "A1 (∥ c)", "relative_intensity": 0, "raman_active": true, "kinetic_energy": "S 88%", "motion": "stretches Hg–S"}, {"frequency_cm-1": 253, "symmetry": "A2", "relative_intensity": null, "raman_active": true, "kinetic_energy": "S 96%", "motion": "stretches Hg–S"}, {"frequency_cm-1": 254, "symmetry": "B1 (∥ a)", "relative_intensity": 0, "raman_active": true, "kinetic_energy": "S 95%", "motion": "stretches Hg–S"}, {"frequency_cm-1": 261, "symmetry": "B2 (∥ b)", "relative_intensity": 0, "raman_active": true, "kinetic_energy": "S 95%", "motion": "stretches Hg–S"}, {"frequency_cm-1": 265, "symmetry": "A1 (∥ c)", "relative_intensity": 1, "raman_active": true, "kinetic_energy": "S 95%", "motion": "stretches Cd–S and Hg–S"}, {"frequency_cm-1": 268, "symmetry": "A2", "relative_intensity": null, "raman_active": true, "kinetic_energy": "S 91%", "motion": "stretches Hg–S and Cd–S"}, {"frequency_cm-1": 269, "symmetry": "B2 (∥ b)", "relative_intensity": 3, "raman_active": true, "kinetic_energy": "S 91%", "motion": "stretches Cd–S"}, {"frequency_cm-1": 269, "symmetry": "B1 (∥ a)", "relative_intensity": 0, "raman_active": true, "kinetic_energy": "S 98%", "motion": "stretches Hg–S"}, {"frequency_cm-1": 270, "symmetry": "A2", "relative_intensity": null, "raman_active": true, "kinetic_energy": "S 97%", "motion": "stretches Hg–S"}, {"frequency_cm-1": 279, "symmetry": "B2 (∥ b)", "relative_intensity": 0, "raman_active": true, "kinetic_energy": "S 94%", "motion": "stretches Cd–S"}, {"frequency_cm-1": 281, "symmetry": "A1 (∥ c)", "relative_intensity": 2, "raman_active": true, "kinetic_energy": "S 93%", "motion": "stretches Cd–S"}, {"frequency_cm-1": 295, "symmetry": "A1 (∥ c)", "relative_intensity": 0, "raman_active": true, "kinetic_energy": "S 93%", "motion": "stretches Hg–S and Cd–S"}, {"frequency_cm-1": 295, "symmetry": "B1 (∥ a)", "relative_intensity": 0, "raman_active": true, "kinetic_energy": "S 94%", "motion": "stretches Hg–S and Cd–S"}, {"frequency_cm-1": 295, "symmetry": "B2 (∥ b)", "relative_intensity": 0, "raman_active": true, "kinetic_energy": "S 98%", "motion": "stretches Hg–S and Cd–S"}]}, "structure": {"cell": {"a": 12.475, "b": 7.204, "c": 6.789}, "sites": [["Hg", "8b", 0.1667, 0.1674, 0], ["Cd", "4a", 0, 0.3338, 0.4987], ["S", "4a", 0, 0.3359, 0.1254], ["S", "8b", 0.1655, 0.1673, 0.6227]], "relaxed_in": "r²SCAN+rVV10", "starting_structure": "a calculated one from the Alexandria database"}, "ground_state": {"method": "r²SCAN+rVV10", "program": "dft", "energy_above_hull_meV_per_atom": 32, "magnetic_order": "none"}, "notes_on_the_results": {"notes": ["The second strongest line, at 199 cm⁻¹, is 95% as strong as the strongest, so a small error could make them change places.", "The Born charges, as means over directions and each element's atoms, are 2.69 for Hg, 2.27 for Cd and −2.55 for S.", "The remaining notes are on the crystal's structure and ground state.", "In r²SCAN+rVV10, a gap as narrow as this crystal's is often half the real one, or less."]}, "run_times": {"this_property": ["r²SCAN+rVV10 finite-difference Γ-point phonons with their ground state (12 atoms, 120 k-points): 3.4 min on 16 vCPUs (AMD EPYC).", "r²SCAN DFPT permittivity and Born charges with their ground state (12 atoms, 120 k-points, further k-points of its own for the field's response): 2.3 min on 16 vCPUs (AMD EPYC).", "Together these used 91 vCPU-minutes."]}}